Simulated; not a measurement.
{"series": "TaBr5*, on the clean faces of conductors", "what_changes": "the face", "about": "These values are gathered from the members' own records, and the series may have further members that aren't given here. A pair of members is compared in the methods that have both. The methods disagree on it if two put it in opposite orders, each by more than any stated margin, and it's otherwise too close to tell if one is within that margin. Signs are counted likewise. A percentage is null where the mean size is within the margin. Agreement between methods doesn't show that they're right.", "quantities": [{"quantity": "the energy of TaBr5(g) → TaBr5*, in eV", "methods_and_checks": ["Plane-wave PAW DFT. rev-vdW-DF2 made the structures and vibrations, from starts that learned potentials proposed, and r²SCAN+rVV10, optB88-vdW and RPBE are single points on those structures. optB88-vdW is close kin to rev-vdW-DF2, so their agreement shows little, and RPBE has no dispersion, so it binds large fragments too weakly. A star marks what is adsorbed. Each fragment is alone in its cell on a clean face, where a film that grows is crowded and rough. Energies are electronic, with no zero-point energy unless they say so. Against 9 binding energies of H, O and small molecules on Ru, Rh and Ir, derived from measurements, the mean absolute error was 0.33 eV (29% of the mean size) in rev-vdW-DF2, 0.49 (43%) in r²SCAN+rVV10, 0.33 (29%) in optB88-vdW and 0.29 (25%) in RPBE. In rev-vdW-DF2, all of them were too strong. RPBE's error is mostly that of NH₃ and two alkanes, which it binds too weakly or not at all. In rev-vdW-DF2, 7 differences between them of over 0.2 eV (0.61 on average) were 25% off, and 100% had the right sign. So rev-vdW-DF2 missed our pass mark (0.2 eV and 25%, with differences under 50% off and 85% right in sign). Trends between faces are barely tested. No measured case had a halogen, a precursor or a large ligand, or was on Mo or a compound. In all 26 whole reactions that were checked against tabulated enthalpies (of metal halides, carbonyls and RuO₄), all four methods put the way from the gaseous precursor to the film too far uphill, by a mean 1.6 to 1.9 eV a molecule (47% to 57% of the mean size). Their spread doesn't show this error, and how it's shared among the steps is unknown."], "members": [{"member": "Al₃Ta(110)", "rev-vdW-DF2": -2.36, "r²SCAN+rVV10": -2.64, "optB88-vdW": -2.37, "RPBE": -0.93}, {"member": "TaSi₂(10-12)", "note": "In DFT 1 of its 4 starts didn't stay whole, and the lowest of those became TaBr4* + Br*, so this minimum may be a high and short-lived one, whose energy is no guide to how strongly the face binds it.", "rev-vdW-DF2": -2.17, "r²SCAN+rVV10": -2.22, "optB88-vdW": -1.99, "RPBE": -0.33}], "agreement": {"margin": 0.05, "all methods but RPBE": {"on_each_member's_sign": {"agree": 2, "disagree": 0}, "on_each_pair's_order": {"agree": 1, "disagree": 0}}, "all methods": {"on_each_member's_sign": {"agree": 2, "disagree": 0}, "on_each_pair's_order": {"agree": 1, "disagree": 0}}, "r²SCAN+rVV10 against rev-vdW-DF2": {"on_each_member's_sign": {"agree": 2, "disagree": 0}, "on_each_pair's_order": {"agree": 1, "disagree": 0}, "mean_difference": -0.165, "mean_absolute_difference_as_percent_of_the_mean_size": 7.3, "mean_absolute_difference_in_changes_between_members_as_percent_of_their_mean_size": 121.1}, "optB88-vdW against rev-vdW-DF2": {"on_each_member's_sign": {"agree": 2, "disagree": 0}, "on_each_pair's_order": {"agree": 1, "disagree": 0}, "mean_difference": 0.085, "mean_absolute_difference_as_percent_of_the_mean_size": 4.2, "mean_absolute_difference_in_changes_between_members_as_percent_of_their_mean_size": 100.0}, "RPBE against rev-vdW-DF2": {"on_each_member's_sign": {"agree": 2, "disagree": 0}, "on_each_pair's_order": {"agree": 1, "disagree": 0}, "mean_difference": 1.63, "mean_absolute_difference_as_percent_of_the_mean_size": 72.2, "mean_absolute_difference_in_changes_between_members_as_percent_of_their_mean_size": 215.8}}}]}